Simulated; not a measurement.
{"formula": "CaPd2Pt3", "space_group": "P6/mmm", "property": "optical response and colour of a metal", "method": {"name": "r²SCAN", "program": "dft", "known_error": "In our tests on 21 metals, its reflectance near 633 nm missed the measured one by 4 percentage points in the median, but by 19 to 28 in copper, TiN and AuAl₂, and in an earlier test by 38 in VN."}, "notes": ["The spectrum is that of independent particles, without local fields or spin–orbit coupling. The free electrons' damping isn't calculated, but taken as 0.1 eV. The transitions between bands are smeared by 0.1 eV, and their lifetimes, which would smooth peaks and dips, are left out.", "A reflectance is a flat surface's at normal incidence, and the colour is that of its mirror reflection in daylight. They and ε are means over polarisations. The film is free-standing and has that mean ε, and the sunlight is AM1.5G. The sphere is far smaller than the wavelength, and a value for a range is a mean over photon energy.", "The lowest plasmon is taken as the first energy at which ε₁ rises through zero with an ε₂ under 2, or under 5 if that zero is sharp."], "values": {"unscreened_plasma_energy_of_free_electrons_eV": 4.97, "least_unscreened_plasma_energy_over_polarisations_eV": 4.82, "polarisation_of_plasmon_and_onset": "none, as they are those of the mean ε", "lowest_plasmon_eV": null, "interband_onset_eV": null, "reflectance_percent": {"450 nm": 63, "550 nm": 64, "633 nm": 66, "650 nm": 66}, "permittivity_at_633_nm": {"ε1": -12, "ε2": 21}, "interband_ε2": {"0.5 eV": 96, "0.75 eV": 34, "1 eV": 52, "1.25 eV": 35, "1.5 eV": 31, "2 eV": 20, "3 eV": 11, "5 eV": 4.9}, "plasmonic_quality_−ε1/ε2_at_633_nm": 0.56, "colour_CIELAB": {"L*": 84, "a*": 1, "b*": 2, "C*": 2}, "sunlight_absorbed_by_an_opaque_piece_percent": 31, "daylight_through_a_10_nm_film_percent": 23, "width_of_hyperbolic_range_eV": 0.0, "absorption_of_a_small_sphere_in_water_um2_per_um3": {"400 to 700 nm": 17, "700 to 1350 nm": 3.7}, "mean_interband_ε2_from_800_to_2500_nm": 43}, "structure": {"cell": {"a": 5.313, "c": 4.416}, "sites": [["Ca", "1a", 0, 0, 0], ["Pd", "2c", "1/3", "2/3", 0], ["Pt", "3g", 0.5, 0, 0.5]], "relaxed_in": "r²SCAN", "starting_structure": "a calculated one from the Alexandria database"}, "ground_state": {"method": "r²SCAN", "program": "dft", "energy_above_hull_meV_per_atom": 11, "magnetic_order": "none"}, "notes_on_the_results": {"notes": ["The free electrons' plasma energy is 4.97 eV (4.8 across c and 5.2 along c). The mean ε₁ first rises through zero at 7.23 eV, but with an ε₂ of 2.3 that is too damped to count as a plasmon. With such a loss a zero counts only if its width is under a fifth of its energy, and this one's width is 2.19 eV. The mean ε has no plasmon up to 24 eV. By axis, the lowest plasmons are: none under 8 eV (a zero at 7.25 eV is too damped) across c and 6.71 eV along c.", "The mean ε₂ of the transitions between bands is already over 1 at 0.3 eV, the lowest energy that is looked at, so no onset is given.", "At 633 nm, by axis, ε is −7.7 + 18i across c and −21 + 29i along c. Depending on the polarisation, it reflects 62% across c and 74% along c, a contrast of 12 points.", "The absorption of a small sphere of it in water has no strong, clear peak between 0.5 and 5 eV, but rises to 108 μm² per μm³ by 5 eV. The sphere's plasmon needs ε₁ near −3.5 and a small ε₂.", "From 6.71 eV to 7.03 eV, ε₁ is negative for one polarisation and positive for another, and that is the widest of several such stretches. But to count as hyperbolic it has to be larger in size than ε₂ in both, and no such range is 0.05 eV wide. Within that stretch it comes nearest at 6.84 eV, where ε is −1.0 + 2.6i across c and 0.57 + 2.1i along c."]}, "run_times": {"this_property": ["r²SCAN single point with independent-particle optics (6 atoms, 640 k-points, 63 empty bands, k·p interpolation between the k-points): 24 min on 4 vCPUs (AMD EPYC)."]}}